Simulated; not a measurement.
{"subject": "Segregation of O in place of N to the Σ3 (112)[1-10] symmetric tilt boundary of TiN (rock salt)", "series": ["Guests in place of N at the Σ3 (112)[1-10] symmetric tilt boundary of TiN (rock salt), in which the guest changes", "O in place of N at the grain boundaries of TiN (rock salt), in which the boundary changes"], "method": "Plane-wave PAW r²SCAN, at a cutoff of 540 eV, with no spin–orbit coupling, zero-point energy or entropy. The periodic cell has 240 sites and one guest for every 0.88 nm² of the boundary, 9.5 Å from its images. Its size is fixed, and its second boundary, whose atoms are held, is 13.4 Å away. The learned potential PET-MAD proposed forms at the boundary from 34 starts. r²SCAN relaxed 4 of those forms, mostly the likeliest to be lowest. The perfect crystal, in a cell of 128 sites, was searched likewise. Throughout, the perfect crystal included, the guest replaces one N atom. It may prefer another sort of site, which isn't compared here. A guest beside a vacancy wasn't tried, and a large one may lie lower there. Relaxations ran to 0.015 eV/Å, looser than the program's default, on 4 k-points with a Gaussian smearing of 0.25 eV. Each energy is a single point on 24 k-points, at a smearing of 0.15 eV, with a search for lower electronic states, extrapolated to no smearing. In those the program solves a few k-points and interpolates to the rest, which isn't its default, and the search's trials take a coarser mesh. The other cells' meshes are about as dense. The other methods are such single points on r²SCAN's lowest structures, scaled to their own volume of TiN: PBEsol (510 eV, lengths × 0.9931) and RPBE (510 eV, lengths × 1.01). Neighbours are an element's atoms up to 1.25 times as far as its nearest. A segregation energy is a form's energy less that of the guest's lowest form in the perfect crystal, so a negative one means that the boundary binds it. Whether the guest would dissolve or precipitate isn't tested.", "known_errors": "In our tests on 6 cases in conducting compounds, twice the area moved the lowest segregation energy by 0.03 eV on average (3% of the mean size, and at most 0.05 eV), and the change in the work of separation by 0.02 eV on average (2% of the mean size, and at most 0.03 eV). Harder searches on other potentials found a form over 0.05 eV lower, in the bulk or at the boundary, in 1 of 20 random cases, and on the faces in 1 of 20. The wider cells were of NiAl, RuAl and TiN, the searches were in those, ZrN and TaN, and neither had a silicide or an antisite.", "lab_check": "Too few measurements could be compared to pass or fail our segregation energies in conducting compounds. Against the only one, a loosely measured free energy in NiAl, r²SCAN bound the guest too strongly, by 438% of the measured size.", "clean_boundary": {"method": "r²SCAN", "crystal": "rock salt", "sigma": 3, "disorientation_deg": 60.0, "energy_J_m2": 2.389, "excess_volume_A": 0.42, "work_of_separation_J_m2": 3.28, "roomiest_hole_radius_A": 1.92, "roomiest_hole_radius_in_the_bulk_A": 1.83, "repeat_in_coincidence_cells": 1, "found_by": "A search of 555 trials on interatomic potentials, ranked by the learned PET-MAD, varied the grains' slide, the boundary's number of atoms and its repeat, at the crystal's composition. r²SCAN relaxed the lowest candidates, and this is the lowest of those that ended soundly, or the simplest that ties with it."}, "in_the_perfect_crystal": [{"form": "in place of N", "r²SCAN": {"site_without_the_guest": {"neighbours": "6 Ti at a mean 2.12 Å", "Voronoi_volume_A3": 9.5}, "guest_to_neighbours_A": {"Ti": [2.2, 2.2, 2.21, 2.21, 2.21, 2.21], "N": [2.98, 2.98, 2.98, 2.98, 2.98, 2.98, 2.98, 2.98, 2.98, 2.98, 2.98, 2.98]}, "guest_Voronoi_volume_A3": 10.6, "largest_move_of_the_host_A": 0.09, "guest_Bader_charge_e": -1.46}}], "at_the_boundary": [{"form": "in place of N, 1.2 Å from the plane", "such_places_per_nm2": 9.12, "r²SCAN": {"site_without_the_guest": {"neighbours": "5 Ti at a mean 2.08 Å and 8 N at a mean 2.85 Å", "Voronoi_volume_A3": 10.1}, "guest_to_neighbours_A": {"Ti": [2.01, 2.11, 2.11, 2.25, 2.25], "N": [2.43, 2.82, 2.82, 2.85, 2.85, 2.88, 2.99, 2.99]}, "guest_Voronoi_volume_A3": 10.7, "largest_move_of_the_host_A": 0.08, "guest_Bader_charge_e": -1.35, "segregation_energy_eV": -0.72}}, {"form": "in place of N, on the plane (the roomiest site)", "such_places_per_nm2": 4.56, "r²SCAN": {"site_without_the_guest": {"neighbours": "6 Ti at a mean 2.24 Å and 12 N at a mean 3.15 Å", "Voronoi_volume_A3": 11.8}, "guest_to_neighbours_A": {"Ti": [2.2, 2.2, 2.2, 2.2, 2.52, 2.52], "N": [2.88, 2.88, 2.97, 2.97, 3.19, 3.19, 3.19, 3.19, 3.36, 3.36, 3.36, 3.36]}, "guest_Voronoi_volume_A3": 12.6, "largest_move_of_the_host_A": 0.15, "guest_Bader_charge_e": -1.41, "segregation_energy_eV": -0.5}}, {"form": "in place of N, 1.9 Å from the plane", "such_places_per_nm2": 9.12, "r²SCAN": {"site_without_the_guest": {"neighbours": "6 Ti at a mean 2.14 Å", "Voronoi_volume_A3": 9.8}, "guest_to_neighbours_A": {"Ti": [2.11, 2.11, 2.18, 2.18, 2.19, 2.51], "N": [2.9, 2.9, 2.92, 2.95, 2.98, 2.98, 3.0, 3.0, 3.02, 3.02]}, "guest_Voronoi_volume_A3": 10.7, "largest_move_of_the_host_A": 0.1, "guest_Bader_charge_e": -1.44, "segregation_energy_eV": -0.03}}, {"form": "in place of N, 2.8 Å from the plane (the tightest site)", "such_places_per_nm2": 9.12, "r²SCAN": {"site_without_the_guest": {"neighbours": "6 Ti at a mean 2.11 Å", "Voronoi_volume_A3": 9.3}, "guest_to_neighbours_A": {"Ti": [2.06, 2.16, 2.22, 2.22, 2.24, 2.24]}, "guest_Voronoi_volume_A3": 10.3, "largest_move_of_the_host_A": 0.12, "guest_Bader_charge_e": -1.46, "segregation_energy_eV": 0.15}}], "lowest_form": {"segregation_energy_eV": {"r²SCAN": -0.72, "PBEsol": -0.69, "RPBE": -0.62}, "agreement": "The methods agree on the sign. In r²SCAN, PBEsol and RPBE the boundary binds the guest. They span 0.10 eV, or 14% of the largest."}, "cohesion": {"method": "The cell is parted at a weak cut, though not the weakest, by 13 Å of vacuum, with a dipole correction, and relaxed. The change in the work of separation is the guest's energy on the faces less that in its lowest form at the boundary (Rice and Wang's measure), so a positive one strengthens it and a negative one embrittles it. This is ideal brittle parting, with no plasticity, and it matters only as far as the guest gathers there. r²SCAN relaxed 2 of the potential's forms on the faces.", "lab_check": "Too few measurements could be compared to pass or fail our changes to cohesion in conducting compounds. r²SCAN had the right sign for 0 of 2 guests that mechanical tests find to strengthen NiAl's boundaries, or for 2 of 2 with the guest left where the cut finds it. No other compound was checked.", "with_the_guest_in_its_lowest_form_on_or_just_under_either_face": {"form": "in place of N, in the outermost plane of a face that ends in N", "r²SCAN": {"site_without_the_guest": {"neighbours": "3 Ti at a mean 1.92 Å"}, "guest_to_neighbours_A": {"Ti": [1.97, 1.98, 1.98]}, "largest_move_of_the_host_A": 0.09, "guest_Bader_charge_e": -1.25, "change_in_work_function_eV": -0.09, "segregation_energy_eV": -1.53}, "change_in_work_of_separation_eV_per_guest": {"r²SCAN": -0.81, "PBEsol": -0.94, "RPBE": -0.83}, "at_this_coverage": {"r²SCAN": {"J_m2": -0.15, "percent_of_the_clean_work": -4.5}}, "agreement": "The methods agree on the sign. In r²SCAN, PBEsol and RPBE it lowers the work of this parting, which may not be the easiest. They span 0.13 eV, or 14% of the largest."}, "with_the_guest_left_where_that_cut_finds_it": "the same form"}, "structure": {"about": "The lowest form at the boundary, relaxed in r²SCAN, in Å, from the guest outwards. The boundary is normal to z.", "cell": [[5.985, 7.33, 0.0], [-5.985, 7.33, 0.0], [0.0, 0.0, 26.757]], "atoms": "O 0.00 0.00 0.00; Ti 0.00 1.23 -1.60; Ti 1.55 -1.33 -0.55; Ti -1.55 -1.33 -0.55; Ti -1.52 1.03 1.30; Ti 1.52 1.03 1.30; N 0.00 0.00 2.43; N 1.49 -0.04 -2.39; N -1.50 -0.04 -2.39; N 1.49 2.35 -0.64; N -1.49 2.35 -0.64; N 0.00 -2.44 -1.53; N -2.99 -0.02 0.06; N 2.99 -0.02 0.06; N 1.50 -2.69 1.25; N -1.50 -2.70 1.25; Ti 0.00 -1.25 -3.22; Ti 2.98 1.19 -1.52; Ti -2.98 1.19 -1.52; Ti 0.00 3.60 0.00; Ti 1.49 -1.26 3.07; Ti -1.49 -1.26 3.07; Ti 0.00 -3.73 0.01; N -2.99 0.00 2.46; N 2.99 0.00 2.46; N 0.00 2.42 -3.28; N 2.99 -2.45 -1.53; N -2.99 -2.45 -1.53; Ti 0.00 1.20 4.04; N 1.50 2.37 3.16; N -1.50 2.37 3.16; Ti 0.00 3.62 2.51; Ti 0.00 -3.72 2.51; Ti 2.99 -1.25 -3.23; Ti -2.99 -1.25 -3.23; Ti -1.50 1.20 -4.16; Ti 1.50 1.20 -4.16; Ti 1.51 3.65 -2.42; Ti -1.52 3.65 -2.42; Ti 1.49 -3.69 -2.43; Ti -1.49 -3.69 -2.43; Ti 2.99 3.60 0.01; Ti -2.99 3.60 0.01; Ti 4.49 -1.27 -0.54; Ti -4.49 -1.27 -0.54; N 0.00 -2.44 4.05; Ti 4.49 1.01 1.26; Ti -4.49 1.01 1.26; N 0.00 -0.03 -4.98; N -1.49 4.62 1.26; N 1.49 4.62 1.26; N 1.49 -2.46 -4.14; N -1.50 -2.46 -4.14; N 2.99 2.42 -3.29; N -2.99 2.42 -3.29; N 4.49 -0.04 -2.39; N -4.49 -0.04 -2.39; N 0.00 4.88 -1.54; N 1.49 -0.04 4.90; N -1.50 -0.04 4.90; Ti 3.00 1.20 4.05; Ti -3.00 1.20 4.05; N 1.50 -4.97 -0.64; N -1.50 -4.97 -0.64; Ti -2.99 3.62 2.51; Ti 3.00 3.62 2.51; Ti 4.48 -1.25 3.08; Ti -4.49 -1.25 3.08; N 2.99 -2.44 4.06; N -2.99 -2.44 4.06; N 3.00 -0.03 -4.98; N -3.00 -0.03 -4.98; Ti 0.00 -1.25 5.75; N 0.00 -4.92 -3.29; N 1.49 -4.95 3.17; N -1.49 -4.95 3.17; Ti 0.00 3.62 -4.99; Ti -1.49 -1.23 -5.86; Ti 1.50 -1.23 -5.86; Ti 0.00 -3.70 -5.00; Ti 4.49 1.21 -4.15; Ti -4.49 1.21 -4.15; N 0.00 2.42 5.80; Ti 1.50 3.64 4.95; Ti -1.50 3.64 4.95; Ti 0.00 -6.15 -1.53; Ti 1.50 -3.68 4.95; Ti -1.50 -3.68 4.95; N 0.00 4.89 4.05; N 1.50 2.44 -5.88; N -1.50 2.44 -5.88; N 1.50 4.87 -4.14; N -1.50 4.87 -4.14; Ti 2.99 -1.25 5.75; Ti -2.99 -1.25 5.75; N 4.49 -0.04 4.91; N -4.49 -0.04 4.91; Ti 0.00 1.21 -6.70; Ti 2.99 3.63 -5.00; Ti -2.99 3.63 -5.00; Ti 0.00 6.07 -3.23; Ti 1.49 1.21 6.67; Ti -1.50 1.21 6.67; N 2.99 2.42 5.81; N -2.99 2.42 5.81; N 0.00 -2.46 -6.72; N 1.50 -2.46 6.66; N -1.50 -2.46 6.66; N 0.00 7.31 0.06; Ti 0.00 -6.13 4.05; Ti -2.99 1.20 -6.70; Ti 2.99 1.20 -6.70; Ti -4.49 -1.23 -5.86; Ti 4.49 -1.23 -5.86; N 0.00 -0.02 7.50; N 0.00 -4.91 5.81; N 1.50 -0.01 -7.57; N -1.50 -0.01 -7.57; N 0.00 7.32 2.46; N -2.99 -2.46 -6.72; N 2.99 -2.46 -6.72; N 1.50 -4.89 -5.88; N -1.50 -4.89 -5.88; N -2.99 -0.02 7.50; N 2.99 -0.02 7.50; Ti 4.49 1.21 6.67; Ti -4.49 1.21 6.67; N 0.00 4.87 -6.71; Ti 0.00 3.64 7.52; Ti 0.00 6.07 5.75; Ti 0.00 -3.69 7.52; N 1.50 4.87 6.66; N -1.50 4.87 6.66; Ti 0.00 -1.23 -8.42; Ti 1.49 -3.66 -7.63; Ti -1.50 -3.66 -7.63; Ti 1.50 3.67 -7.63; Ti -1.50 3.67 -7.63; Ti -1.50 -1.22 8.38; Ti 1.50 -1.22 8.38; N 4.49 -0.01 -7.57; N -4.49 -0.01 -7.57; N 0.00 2.45 -8.47; N 0.00 7.30 -4.98; N -1.50 2.44 8.40; N 1.50 2.44 8.40; Ti 2.99 3.64 7.52; Ti -2.99 3.64 7.52; Ti -2.99 -1.24 -8.42; Ti 2.99 -1.24 -8.42; Ti 0.00 -6.13 -6.70; Ti 0.00 1.21 9.22; N -2.99 2.45 -8.47; N 2.99 2.45 -8.47; Ti 1.50 1.21 -9.33; Ti -1.50 1.21 -9.33; N 0.00 -2.46 9.24; Ti -4.49 -1.22 8.38; Ti 4.49 -1.22 8.38; N 1.50 -2.47 -9.32; N -1.50 -2.47 -9.32; Ti -2.99 1.21 9.22; Ti 2.99 1.21 9.22; N 0.00 -4.88 -8.47; N -1.50 -4.89 8.40; N 1.50 -4.89 8.40; N 2.99 -2.46 9.24; N -2.99 -2.46 9.24; N 1.50 -0.01 10.09; N -1.50 -0.01 10.09; N 0.00 0.04 -10.21; Ti 0.00 6.10 -8.42; Ti -4.49 1.21 -9.33; Ti 4.49 1.21 -9.33; N 0.00 4.87 9.23; N 0.00 7.31 7.50; N 1.50 4.86 -9.32; N -1.50 4.86 -9.32; N 2.99 0.04 -10.21; N -2.99 0.04 -10.21; Ti 1.50 -3.66 10.15; Ti -1.50 -3.66 10.15; Ti -1.50 3.67 10.15; Ti 1.50 3.67 10.15; Ti 0.00 -3.66 -10.30; Ti 0.00 3.67 -10.30; Ti 0.00 -1.23 10.94; Ti -1.50 -1.20 -10.87; Ti 1.50 -1.20 -10.87; N -4.49 -0.01 10.09; N 4.49 -0.01 10.09; Ti 0.00 -6.12 9.22; N 0.00 2.45 10.99; N 1.50 2.42 -10.92; N -1.50 2.42 -10.92; Ti 2.99 -3.66 -10.30; Ti -2.99 -3.66 -10.30; Ti -2.99 -1.23 10.94; Ti 2.99 -1.23 10.94; N -2.99 2.45 10.99; N 2.99 2.45 10.99; Ti 4.49 -1.20 -10.87; Ti -4.49 -1.20 -10.87; Ti -1.49 1.21 11.85; Ti 1.50 1.21 11.85; N 0.00 -4.88 10.99; N 1.50 -4.91 -10.92; N -1.50 -4.91 -10.92; N 1.50 -2.47 11.84; N -1.50 -2.47 11.84; Ti 0.00 1.41 -12.12; N 0.00 -2.21 -12.12; Ti 0.00 6.10 10.94; N 0.00 -7.29 -10.21; Ti 2.99 1.41 -12.12; Ti -2.99 1.41 -12.12; N -2.99 -2.21 -12.12; N 2.99 -2.21 -12.12; Ti -4.49 1.21 11.85; Ti 4.49 1.21 11.85; N 0.00 0.04 12.73; N -1.50 4.86 11.84; N 1.50 4.86 11.84; N 2.99 0.04 12.73; N -2.99 0.04 12.73; N 0.00 5.12 -12.12; Ti 0.00 -3.66 12.82; Ti 0.00 3.67 12.82; Ti 0.00 -5.93 -12.12; Ti -1.50 -1.20 -13.37; Ti 1.50 -1.20 -13.37; N 1.50 2.42 -13.32; N -1.50 2.42 -13.32; Ti 2.99 -3.66 12.82; Ti -2.99 -3.66 12.82; Ti 4.49 -1.20 -13.37; Ti -4.49 -1.20 -13.37; N 1.50 -4.91 -13.32; N -1.50 -4.91 -13.32; N 0.00 -7.29 12.73"}, "run_times": ["relaxations with the learned potential PET-MAD, which propose the guest's sites, 3 runs (128 to 240 atoms): 62 to 259 s each on 16 vCPUs (AMD EPYC, Intel Xeon).", "r²SCAN relaxation, 2 runs (128 atoms): 116 to 118 s each on 8 vCPUs (AMD EPYC).", "r²SCAN single point, with a search for lower electronic states, in the DFT code, 2 runs (128 atoms): 33 to 39 s each on one H200.", "PBEsol stresses of the perfect crystal, for its lattice, in the DFT code (2 atoms): 5 s on 16 vCPUs (AMD EPYC).", "PBEsol single point, with a search for lower electronic states, in the DFT code, 2 runs (128 atoms): 22 to 24 s each on one H200.", "RPBE stresses of the perfect crystal, for its lattice, in the DFT code (2 atoms): 5 s on 16 vCPUs (AMD EPYC).", "RPBE single point, with a search for lower electronic states, in the DFT code, 3 runs (128 to 240 atoms): 20 to 65 s each on one H100.", "RPBE single point, with a search for lower electronic states, in the DFT code (128 atoms): 25 s on one H200.", "r²SCAN relaxation, 7 runs (240 atoms): 248 to 502 s each on 16 vCPUs (AMD EPYC, Intel Xeon, Intel Xeon 6975P-C).", "r²SCAN single point, with a search for lower electronic states, in the DFT code, 5 runs (240 atoms): 928 to 2,281 s each on 32 vCPUs (AMD EPYC, Intel Xeon).", "PBEsol single point, with a search for lower electronic states, in the DFT code (240 atoms): 1,100 s on 16 vCPUs (Intel Xeon).", "PBEsol single point, with a search for lower electronic states, in the DFT code, in which at least one calculation stopped for want of memory: 157 s on 16 vCPUs (Intel Xeon).", "PBEsol single point, with a search for lower electronic states, in the DFT code, 3 runs (240 atoms): 41 to 71 s each on one H100.", "RPBE single point, with a search for lower electronic states, in the DFT code, 2 runs (240 atoms): 1,322 to 1,575 s each on 16 vCPUs (AMD EPYC 9755).", "r²SCAN relaxation, 5 runs (240 atoms): 19 to 29 s each on one H100.", "r²SCAN single point, with a search for lower electronic states, in the DFT code, 4 runs (240 atoms): 100 to 275 s each on one H100."]}